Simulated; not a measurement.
{"formula": "C9H4Cl3IO", "space_group": "P-1", "property": "orbital make-up of the electronic states", "method": {"name": "r²SCAN+rVV10, with Löwdin's projections of the states", "program": "our DFT code", "known_error": "In our tests on 61 crystals, our DFT code and VASP agreed within 0.05 eV on a centre and 1 point on a share nine times in ten, but another choice of orbitals often changes a share by 10 to 60% of itself, and typically moves a centre by 0.1 eV, or by 0.3 for an early metal's d and 0.7 for a metal's p."}, "notes": ["Our DFT code projects the states on free atoms' orbitals, made orthogonal by Löwdin's method, and our own script averages over energy, so counts and shares are approximate.", "A shell's centre is the mean energy of the middle 80% of its filled states, over all its element's atoms, and its marks are the means around their 10% and 90% points. Its count includes its share of the bonds, so a formally empty shell has one too.", "What a shell has below the lowest energy that is counted, as in the 2s bands of N, O and F, is left out, so its count can be short.", "Energies are from the valence-band top, and states are counted down to −12 eV. A shell may have gaps between its marks, so its centre is a mean and needn't be a level. Weight in a distant band can pull a mark far out, and the centre too.", "The shares of the highest filled and the lowest empty state are means over any states that are degenerate with them. Those within 0.3 eV can differ, since a flatter band nearby can outweigh that state.", "The rest of the states lies in shells that aren't named, such as most elements' outer s, or in no orbital, as between the atoms.", "These states are calculated without spin–orbit coupling, which would split I 5p.", "The remaining notes are on the crystal's structure and ground state.", "In a crystal of molecules, the gap in r²SCAN+rVV10 was typically 35 to 45% narrower than by G₀W₀ in our tests."], "structure": {"cell": {"a": 4.153, "b": 10.293, "c": 13.052, "alpha": 107.63, "beta": 94.73, "gamma": 88.5}, "sites": [["C", "2i", 0.0041, 0.4173, 0.2301], ["C", "2i", 0.0432, 0.8131, 0.7627], ["C", "2i", 0.1005, 0.674, 0.72], ["C", "2i", 0.1099, 0.1392, 0.1422], ["C", "2i", 0.163, 0.3707, 0.136], ["C", "2i", 0.1999, 0.5952, 0.1198], ["C", "2i", 0.2082, 0.2299, 0.0917], ["C", "2i", 0.3787, 0.6674, 0.2203], ["C", "2i", 0.4742, 0.2739, 0.695], ["H", "2i", 0.0606, 0.3919, 0.8731], ["H", "2i", 0.0373, 0.4752, 0.7331], ["H", "2i", 0.1486, 0.031, 0.1071], ["H", "2i", 0.2633, 0.6331, 0.0546], ["O", "2i", 0.2774, 0.4519, 0.0829], ["I", "2i", 0.2424, 0.1877, 0.5526], ["Cl", "2i", 0.1603, 0.929, 0.7009], ["Cl", "2i", 0.2954, 0.6107, 0.6037], ["Cl", "2i", 0.3752, 0.1683, 0.969]], "relaxed_in": "r²SCAN+rVV10", "starting_structure": "a measured one from the Crystallography Open Database"}, "values": {"filled_shells": {"C 2p": {"electrons_per_atom": 2.6, "centre_eV": -5.03, "lower_mark_eV": -9.3, "upper_mark_eV": -0.9}, "H 1s": {"electrons_per_atom": 0.6, "centre_eV": -6.08, "lower_mark_eV": -9.6, "upper_mark_eV": -3.0}, "O 2p": {"electrons_per_atom": 4.2, "centre_eV": -5.04, "lower_mark_eV": -9.0, "upper_mark_eV": -1.4}, "I 5p": {"electrons_per_atom": 4.7, "centre_eV": -2.34, "lower_mark_eV": -6.0, "upper_mark_eV": -0.6}, "Cl 3p": {"electrons_per_atom": 5.0, "centre_eV": -3.54, "lower_mark_eV": -6.8, "upper_mark_eV": -1.8}}, "shares_within_0.3_eV_of_the_valence_band_top_percent": {"C 2p": 57, "Cl 3p": 28, "O 2p": 11, "I 5p": 2, "H 1s": 1, "the rest": 2}, "shares_within_0.3_eV_of_the_conduction_band_bottom_percent": {"C 2p": 79, "Cl 3p": 5, "I 5p": 3, "H 1s": 1, "the rest": 11}, "shares_of_the_highest_filled_state_percent": {"C 2p": 55, "Cl 3p": 32, "O 2p": 9, "I 5p": 1, "the rest": 2}, "shares_of_the_lowest_empty_state_percent": {"C 2p": 79, "I 5p": 4, "Cl 3p": 3, "the rest": 14}}, "ground_state": {"method": "r²SCAN+rVV10", "program": "our DFT code", "energy_above_hull_meV_per_atom": 406, "magnetic_order": "none"}, "notes_on_the_results": {"notes": ["The remaining notes are on the crystal's structure and ground state.", "Its volume ends 7% smaller than in the measured structure from which it began. The calculation leaves out thermal and zero-point expansion."]}, "run_times": {"this_property": ["Our DFT code, r²SCAN+rVV10 single point with density of states (36 atoms, 54 k-points, 420-point k-mesh for the density of states): 81 s on 16 vCPUs (AMD EPYC)."]}}